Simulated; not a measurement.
{"formula": "Tl6SI4", "space_group": "P4/mnc", "property": "relaxed structure and ground state", "method": {"name": "PBEsol", "program": "dft", "in_general": "The crystal is relaxed with density functional theory in a plane-wave PAW code, using PBEsol, a GGA functional, with spin. DFT starts from a learned potential's guess (PET-MAD or PET-OMat) where that lies near the starting structure, and from the starting structure too where the guess goes far. A few collinear magnetic orders are tried wherever a moment survives, and the relaxation keeps the starting symmetry unless such an order lowers it. All this is at 0 K, for perfectly ordered crystals, without zero-point energy, spin–orbit coupling, a Hubbard U or long-range dispersion forces.", "caveats": ["Spin–orbit coupling, which is left out, may narrow this gap. In our tests on 202 insulators with thallium, pooled over methods from PBE and r²SCAN to hybrids and G₀W₀, it took 0.15 eV off the gap in the median, and up to 1.0."]}, "structure": {"cell": {"a": 9.054, "c": 9.561}, "sites": [["Tl", "4e", 0, 0, 0.3004], ["Tl", "8h", 0.1041, 0.3099, 0], ["S", "2a", 0, 0, 0], ["I", "8g", 0.1648, 0.6648, 0.25]], "relaxed_in": "PBEsol", "starting_structure": "a measured one from the Crystallography Open Database", "before_relaxation": {"space_group": "P4/mnc", "cell": {"a": 9.176, "c": 9.588}, "sites": [["Tl", "4e", 0, 0, 0.2984], ["Tl", "8h", 0.1076, 0.3101, 0], ["S", "2a", 0, 0, 0], ["I", "8g", 0.1623, 0.6623, 0.25]]}}, "values": {"volume_Å3_per_atom": 35.62, "density_g_per_cm3": 7.48, "formation_energy_eV_per_atom": -0.523, "band_gap_eV": 1.33, "least_direct_gap_eV": 1.33, "magnetic_order": "none"}, "measured": ["Measured at an unlisted temperature: a = 9.176 Å and c = 9.588 Å (Nguyen et al., Chemistry of Materials, 2013; COD 4001792). The relaxed volume is 2.9% smaller. In the measured cell, the relaxed fractional coordinates put every atom within 0.04 Å of its measured place."], "notes_on_the_results": {"notes": ["Relaxed Tl₆SI₄: space group P4/mnc, 22 atoms in the primitive cell, 35.62 Å³ per atom, 7.48 g/cm³", "Neighbours: Tl1 has 1 S at 2.87 Å and 4 I at 3.42 Å. Tl2 has 1 S at 2.96 Å, 6 I (2 at 3.42, 2 at 3.44 and 2 at 4.04 Å) and 1 Tl at 3.92 Å. S has 6 Tl (2 at 2.87 and 4 at 2.96 Å). I has 8 Tl (4 at 3.42, 2 at 3.44 and 2 at 4.04 Å). The shortest Tl–Tl distance is 3.82 Å.", "Formation energy: −0.523 eV per atom, from hcp Tl (space group P6_3/mmc), orthorhombic S₈ (space group Fddd) and solid I₂ (space group Cmce).", "Magnetism: no moments survive from a start with parallel spins.", "Band gap (PBEsol): 1.33 eV, direct, at Γ. Spin–orbit coupling, which is left out, may narrow this gap. In our tests on 202 insulators with thallium, pooled over methods from PBE and r²SCAN to hybrids and G₀W₀, it took 0.15 eV off the gap in the median, and up to 1.0."]}, "run_times": {"this_calculation": ["PBEsol single point (22 atoms, 3×3×3 k-mesh, spin-polarised): 18 s on 4 vCPUs (AMD EPYC).", "PBEsol relaxation, 2 runs (22 atoms): 10 s (3×3×3 k-mesh, 6 steps) and 12 s (54 k-points, 3 steps) on 16 vCPUs (Intel Xeon).", "PBEsol single point with band energies (22 atoms, 3×3×3 k-mesh, bands at 52 k-points): 21 s on 16 vCPUs (Intel Xeon).", "PBEsol single point with band energies (22 atoms, 3×3×3 k-mesh, bands at 5 k-points): 9 s on 4 vCPUs (AMD EPYC).", "Together these used 13 vCPU-minutes."]}}